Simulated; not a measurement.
{"film": "amorphous GeSe", "guest": "Hf", "method": "Plane-wave PAW DFT in our DFT code, at Γ, in fixed periodic cells with one added atom of the guest. Many starts were proposed by a learned potential, and r²SCAN found every structure here, with a cutoff of 330 eV, coarse grids and a held total spin. Energies are single points at those structures, with a free spin and the program's search for lower electronic states, in r²SCAN, r²SCAN+rVV10 and PBEsol at 570 eV, and in HSE06 and DD-PBE0 at 510 eV. (The cutoffs are smooth, and the program's warnings quote their upper ends, 10% higher.) Another method may prefer another site, spin or path than r²SCAN's. DD-PBE0 is PBE0 with 1/ε∞ of exact exchange, here 0.11. A full shell with a wide gap was tested for a magnetic state only in r²SCAN. There is no spin–orbit coupling, and no thermal or zero-point term. A cell's highest filled and lowest empty Kohn–Sham levels are given where they lie at the guest, shifted for its images, which can put them outside the gap.", "cells": "The film is modelled by 6 periodic cells, with no surface, which were chosen from 10 for a low energy and a wide gap. First a learned NEP potential quenched them from the melt at a median rate of about 0.5 K/ps under 0.3 GPa, and the learned PET-MAD-S 1.6 annealed those. r²SCAN, in an earlier build of our DFT code, then aged each by keeping whichever of over 100 local disturbances lowered it, and r²SCAN+rVV10 relaxed it to zero stress. This record uses 2 of them.", "check_against_measurements": "We found no measured energy of solution or charge level to check these against. In As₂Se₃, cells with Cu, Ag or Au are stablest at −1 at mid-gap, while tracers of all three drift as about +1 in the real glass. In HSE06, +1 lies under 0.1 eV higher (4% of the gap or less). The guest's Bader charge is nearly the same at both, so the glass holds the two further electrons. Ten ions' bonds in silica, two silicate glasses and As₂Se₃ were a mean of 3.7% from those in X-ray absorption, and mostly too long, which missed our mark of 3%. The measured ions have compensating charges nearby, which these lack, and six are in a glass of another composition.", "known_errors": "Cells scatter by a median 0.14 eV, and in 10 trials another seed's first search moved the stablest energy by a mean of 0.15 eV (each about 6% of a typical one), and at worst by 0.65 eV. In cells four times as large, 9 energies at charge +1 moved by a mean of 0.02 eV (about 1%), 16 at +2 by 0.10 eV (2%), and 10 at higher charges by 0.25 eV (5%), and at worst by 0.53 eV. About a tenth of charged sites have a potential that is centred away from the guest, and can be further off. VASP's r²SCAN, at the same structures, differed from 21 energies of solution by a mean of 0.04 eV (1.5%). A search twice as hard found a site over 0.1 eV lower for 16 of 81 charges, and ended that much higher for 3. Real films have rarer and deeper sites, and other defects, than a few small cells do, and their density may differ.", "film_alone": {"atoms_in_a_cell": {"Ge": 52, "Se": 52}, "density_g_per_cm3": 4.72, "r²SCAN_permittivity_at_Γ_as_a_median_of_three_cells": {"static": 15.19, "optical": 8.98}, "gap_at_Γ_eV": {"r²SCAN": 0.98, "r²SCAN+rVV10": 0.97, "PBEsol": 0.78, "HSE06": 1.33, "DD-PBE0": 1.3}}, "definitions": "An energy of solution is that of moving one atom from its own crystal (hcp Hf, relaxed in each semilocal method on a dense mesh), or from the vacuum, to the lowest site found in a cell. Any electrons go to or from the middle of that method's gap. A real contact sets another Fermi level, and each eV higher adds the charge × 1 eV, so a negative energy needn't mean that the metal dissolves. A charge is the whole cell's, and needn't be the guest's oxidation state. Its images are corrected by Kumagai and Oba's scheme. Charges from 0 to +4 were tried. A learned potential relaxed over 100 starts in a cell, in its voids and its bonds, and at each charge r²SCAN relaxed the lowest few and some others. The guest replaces no atom, so a slow reaction with the film could end lower. A charge has values only if r²SCAN leaves no loose electron, hole or spin in the film in at least half of the cells, though the film's own bonds may take up or give a pair of electrons. A level under 0 or over the gap lies in a band. Two of the film's atoms count as bonded up to 0.33 Å over their covalent radii's sum, unless both are Si, Ge, B or P and they share two or more N, O or C neighbours. A bond is listed as broken or made only if their distance also changes by over 0.5 Å, and a metal's contacts with metals, Si or Ge aren't listed.", "stablest_charge_at_mid-gap": {"r²SCAN": "0", "r²SCAN+rVV10": "0", "PBEsol": "0", "HSE06": "0", "DD-PBE0": "0"}, "its_mean_energy_of_solution_eV": {"from_its_crystal": {"r²SCAN": -2.26, "r²SCAN+rVV10": -2.35, "PBEsol": -2.31}, "from_the_free_atom": {"r²SCAN": -8.63, "r²SCAN+rVV10": -9.03, "PBEsol": -9.38, "HSE06": -8.3, "DD-PBE0": -8.45}}, "references'_moments_μB": {"the_free_atom": 2.0}, "mean_charge_levels_over_the_valence_edge_eV": {"r²SCAN": {"+4/+2": -0.21, "+2/0": 0.3}, "r²SCAN+rVV10": {"+4/+2": -0.22, "+2/0": 0.32}, "PBEsol": {"+4/+2": -0.18, "+2/0": 0.25}, "HSE06": {"+4/+2": 0.03, "+2/0": 0.49}, "DD-PBE0": {"+4/+2": 0.01, "+2/0": 0.46}}, "methods_agree_on": {"the_stablest_charge": true, "the_sign_from_its_crystal": true, "the_sign_from_the_free_atom": true}, "by_charge": {"0": {"mean_from_its_crystal_eV": {"r²SCAN": -2.26, "r²SCAN+rVV10": -2.35, "PBEsol": -2.31}, "mean_from_the_free_atom_eV": {"r²SCAN": -8.63, "r²SCAN+rVV10": -9.03, "PBEsol": -9.38, "HSE06": -8.3, "DD-PBE0": -8.45}, "r²SCAN_lowest_sites": {"cell 1": {"from_its_crystal_eV": -2.5, "film's_bonds_changed": {"broken": {"Ge–Se": 18, "Ge–Ge": 1}, "made": {"Ge–Se": 15, "Ge–Ge": 2}}, "neighbours_Å": "Se 2.54, Se 2.58, Se 2.58, Se 2.60, Se 2.77", "guest's_Bader_charge_e": 2.01, "cell's_moment_μB": 0, "atoms_within_3.6_Å_of_the_guest_xyz": "Se -0.18 0.77 -2.41; Se 2.27 -1.23 0.12; Se -1.59 0.20 2.03; Se 1.37 2.11 0.67; Se -1.44 -2.24 -0.76; Ge -0.33 2.29 2.41; Ge 2.21 -0.45 -2.49"}, "cell 2": {"from_its_crystal_eV": -2.03, "film's_bonds_changed": {"broken": {"Ge–Se": 5}, "made": {"Ge–Se": 2, "Ge–Ge": 1}}, "neighbours_Å": "Se 2.56, Se 2.59, Se 2.71, Se 2.76, Se 2.80, Se 2.91", "guest's_Bader_charge_e": 1.99, "cell's_moment_μB": 0, "atoms_within_3.6_Å_of_the_guest_xyz": "Se -2.15 -0.34 -1.36; Se 1.30 1.26 -1.86; Se 1.24 2.13 1.11; Se 1.38 -1.43 1.92; Se 0.80 -2.38 -1.24; Se -1.65 0.29 2.38; Ge -2.21 2.00 -1.07; Ge -0.63 3.41 0.25"}}}, "+2": {"mean_from_its_crystal_eV": {"r²SCAN": -1.89, "r²SCAN+rVV10": -2.01, "PBEsol": -2.03}, "mean_from_the_free_atom_eV": {"r²SCAN": -8.25, "r²SCAN+rVV10": -8.69, "PBEsol": -9.09, "HSE06": -7.96, "DD-PBE0": -8.08}, "r²SCAN_lowest_sites": {"cell 1": {"from_its_crystal_eV": -2.02, "charge_correction_in_that_eV": 0.25, "film's_bonds_changed": {"broken": {"Ge–Se": 5}, "made": {"Ge–Ge": 2, "Ge–Se": 2}}, "neighbours_Å": "Se 2.60, Se 2.62, Se 2.68, Se 2.73, Se 2.75, Se 2.78", "guest's_Bader_charge_e": 2.08, "cell's_moment_μB": 0, "atoms_within_3.6_Å_of_the_guest_xyz": "Se 0.72 -2.04 1.45; Se 1.85 1.75 0.58; Se -1.31 0.57 2.27; Se -2.17 -1.26 -1.08; Se 1.39 -0.61 -2.29; Se -0.87 2.11 -1.59"}, "cell 2": {"from_its_crystal_eV": -1.76, "charge_correction_in_that_eV": 0.28, "film's_bonds_changed": {"broken": {"Ge–Ge": 2, "Ge–Se": 5}, "made": {"Ge–Se": 7}}, "neighbours_Å": "Se 2.57, Se 2.61, Se 2.65, Se 2.68, Se 2.72, Se 2.75", "guest's_Bader_charge_e": 2.06, "cell's_moment_μB": 0, "atoms_within_3.6_Å_of_the_guest_xyz": "Se -0.88 2.29 0.79; Se 1.76 -0.18 1.93; Se -0.87 -2.05 1.43; Se 0.20 -1.87 -1.91; Se -2.38 0.00 -1.31; Se 1.57 1.38 -1.79"}}}, "+4": {"mean_from_its_crystal_eV": {"r²SCAN": -0.49, "r²SCAN+rVV10": -0.59, "PBEsol": -0.88}, "mean_from_the_free_atom_eV": {"r²SCAN": -6.85, "r²SCAN+rVV10": -7.28, "PBEsol": -7.94, "HSE06": -6.7, "DD-PBE0": -6.8}, "r²SCAN_lowest_sites": {"cell 1": {"from_its_crystal_eV": -0.47, "charge_correction_in_that_eV": 1.23, "film's_bonds_changed": {"broken": {"Ge–Ge": 1, "Ge–Se": 6}, "made": {"Ge–Se": 8}}, "neighbours_Å": "Se 2.54, Se 2.60, Se 2.63, Se 2.77, Se 2.78, Se 2.85", "guest's_Bader_charge_e": 2.05, "cell's_moment_μB": 0, "atoms_within_3.6_Å_of_the_guest_xyz": "Se -0.14 0.93 -2.35; Se 0.05 -2.41 -0.97; Se 0.65 2.19 1.29; Se 2.60 -0.69 0.68; Se -1.07 -0.84 2.43; Se -2.81 0.45 -0.10; Ge -2.13 -2.83 0.34"}, "cell 2": {"from_its_crystal_eV": -0.51, "charge_correction_in_that_eV": 1.17, "film's_bonds_changed": {"broken": {"Ge–Se": 2}, "made": {"Ge–Se": 2}}, "neighbours_Å": "Se 2.67, Se 2.68, Se 2.77, Se 2.78, Ge 2.83, Ge 2.84, Ge 2.99, Se 3.22", "guest's_Bader_charge_e": 1.94, "cell's_moment_μB": 0, "atoms_within_3.6_Å_of_the_guest_xyz": "Se -0.43 -2.13 1.55; Se -1.92 1.69 0.78; Se -1.94 -1.22 -1.55; Se 0.54 0.96 2.55; Ge 2.02 1.98 -0.16; Ge -0.50 1.59 -2.30; Ge 0.96 -1.12 -2.60; Se 2.97 -0.93 0.82; Ge 1.68 -2.94 0.85"}}}}, "charges_with_no_value": {"+1": "In r²SCAN an electron lies in the film, away from the guest, in most or all of the cells.", "+3": "In r²SCAN a hole lies in the film, or in a new bond between its anions, in most or all of the cells."}, "doubts": ["Some of these results are doubtful; see the notes after them."], "notes_on_the_results": {"doubts": ["No lower charge than the stablest was tried."]}, "run_times": ["the guest's starting places, by geometry alone, 2 runs: 8 to 15 s each on 4 vCPUs (AMD EPYC 9755).", "relaxations with a learned potential, and not DFT, 20 runs (105 atoms): 2 to 19 s each on one shared H100.", "relaxations at each charge, in r²SCAN at the searches' cutoff, in our DFT code, 2 runs (105 atoms): 226 to 238 s each on one H100.", "single points in r²SCAN, then r²SCAN+rVV10, then PBEsol, with the search for lower states, in our DFT code, 8 runs (104 to 105 atoms): 242 to 895 s each on 8 vCPUs (AMD EPYC, AMD EPYC 9755).", "single points in HSE06, then DD-PBE0, with the search for lower states, in our DFT code, 2 runs (104 atoms): 42 to 49 s each on one H200.", "relaxations at each charge, in r²SCAN at the searches' cutoff, in our DFT code (105 atoms): 2,334 s on 4 vCPUs (AMD EPYC 9755).", "relaxations of the film with the guest taken out, in r²SCAN at the searches' cutoff, in our DFT code, 2 runs (104 atoms): 1,130 to 1,824 s each on 4 vCPUs (AMD EPYC 9755).", "single points in r²SCAN, with the search for lower states, in our DFT code, 2 runs (104 atoms): 366 to 450 s each on 8 vCPUs (AMD EPYC 9755).", "single points in HSE06, then DD-PBE0, with the search for lower states, in our DFT code, 6 runs (105 atoms): 45 to 56 s each on one H100.", "the free atom in r²SCAN, in our DFT code (1 atoms): 132 s on 8 vCPUs (AMD EPYC).", "the free atom in r²SCAN+rVV10, in our DFT code (1 atoms): 177 s on 8 vCPUs (AMD EPYC).", "the free atom in PBEsol, in our DFT code (1 atoms): 54 s on 8 vCPUs (AMD EPYC).", "the free atom in HSE06, in our DFT code (1 atoms): 108 s on 8 vCPUs (AMD EPYC).", "the free atom in DD-PBE0, in our DFT code (1 atoms): 166 s on 8 vCPUs (AMD EPYC 9755).", "the guest's own crystal, relaxed in r²SCAN, in our DFT code (2 atoms): 23 s on 8 vCPUs (AMD EPYC).", "the guest's own crystal, relaxed in r²SCAN+rVV10, in our DFT code (2 atoms): 26 s on 8 vCPUs (AMD EPYC).", "the guest's own crystal, relaxed in PBEsol, in our DFT code (2 atoms): 13 s on 8 vCPUs (AMD EPYC)."]}